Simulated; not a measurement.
{"formula": "Mg3ZrPd12", "space_group": "P4/mmm", "property": "orbital make-up of the electronic states", "method": {"name": "r²SCAN, with Löwdin's projections of the states", "program": "our DFT code", "known_error": "In our tests on 61 crystals, our DFT code and VASP agreed within 0.05 eV on a centre and 1 point on a share nine times in ten, but another choice of orbitals often changes a share by 10 to 60% of itself, and typically moves a centre by 0.1 eV, or by 0.3 for an early metal's d and 0.7 for a metal's p."}, "notes": ["Our DFT code projects the states on free atoms' orbitals, made orthogonal by Löwdin's method, and our own script averages over energy, so counts and shares are approximate.", "A shell's centre is the mean energy of the middle 80% of its filled states, over all its element's atoms, and its marks are the means around their 10% and 90% points. Its count includes its share of the bonds, so a formally empty shell has one too.", "Energies are from the Fermi level, and states are counted down to −12 eV, or −17 for Zr 4d. A shell may have gaps between its marks, so its centre is a mean and needn't be a level. Weight in a distant band can pull a mark far out, and the centre too.", "Densities of states are of both spins, and are converged to about 5%, except beside narrow peaks and in dips. Those at the Fermi level are averaged over about 0.1 eV, so beside a steep edge they take in its tail.", "The rest of the states lies in shells that aren't named, such as most elements' outer s, or in no orbital, as between the atoms. Most metals' empty p shells aren't projected on, so their neighbours' counts and shares take in part of that weight."], "structure": {"cell": {"a": 3.97, "c": 15.648}, "sites": [["Mg", "1a", 0, 0, 0], ["Mg", "2g", 0, 0, 0.2466], ["Zr", "1b", 0, 0, 0.5], ["Pd", "1c", 0.5, 0.5, 0], ["Pd", "1d", 0.5, 0.5, 0.5], ["Pd", "2h", 0.5, 0.5, 0.248], ["Pd", "4i", 0, 0.5, 0.1236], ["Pd", "4i", 0, 0.5, 0.3734]], "relaxed_in": "r²SCAN", "starting_structure": "a calculated one from the Alexandria database"}, "values": {"filled_shells": {"Zr 4d": {"electrons_per_atom": 2.8, "centre_eV": -3.09, "lower_mark_eV": -5.0, "upper_mark_eV": -0.6}, "Pd 4d": {"electrons_per_atom": 9.4, "centre_eV": -2.66, "lower_mark_eV": -4.4, "upper_mark_eV": -0.9}}, "states_at_the_fermi_level_per_eV_per_atom": 0.81, "mean_states_per_eV_per_atom_in_ranges_from_the_fermi_level": {"−1.5 to 0 eV": 1.19, "−0.3 to 0 eV": 0.96, "0 to 0.3 eV": 0.58, "0 to 1.5 eV": 0.25}, "shares_at_the_fermi_level_percent": {"Pd 4d": 72, "Zr 4d": 5, "the rest": 24}, "states_at_the_fermi_level_per_eV_per_atom_of_its_element": {"Zr 4d": 0.59, "Pd 4d": 0.78}}, "ground_state": {"method": "r²SCAN", "program": "our DFT code", "energy_above_hull_meV_per_atom": 12, "magnetic_order": "none"}, "notes_on_the_results": {"notes": ["Within 1.5 eV of the Fermi level the density of states, per eV and atom and averaged over about 0.1 eV, is highest (2.12) at the lower end of that range. Within 1.5 eV of the Fermi level it is lowest (0.12) at +0.95 eV."]}, "run_times": {"this_property": ["Our DFT code, r²SCAN single point with density of states (16 atoms, 243 k-points, 1,445-point k-mesh for the density of states): 26 s on 16 vCPUs (AMD EPYC)."]}}